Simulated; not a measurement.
{"formula": "La3Al4Ge6", "space_group": "P-3m1", "property": "surface energy and work function", "of": {"face": "(1 0 -1 0)", "terminations": ["AlGe2 (out of Al2Ge3), with AlGe2 (out of Al2Ge3) at 1.24 Å and 3 La at 2.49 Å beneath it as cut", "AlGe (out of Al2Ge3), with AlGe (out of Al2Ge3) at 1.24 Å and 3 La at 2.49 Å beneath it as cut"]}, "method": {"name": "r²SCAN on a slab", "program": "dft", "known_error": "In our r²SCAN tests, work functions were 0.2 eV too low on average and up to 0.7 (37 faces of 16 crystals), and five elements' mean surface energies within 21% of measurement; compounds' are untested."}, "notes": ["The surface stress is rough: in our test on one face of a metal, it went from 0.8 to 1.9 N/m with the mesh and the thickness.", "The cut isn't flat, but goes round some atoms.", "The cut breaks 15.1 La–Ge (3.14 to 3.39 Å), 7.5 La–Al (3.57 to 3.63 Å), 5.0 Al–Ge (2.57 Å) and 1.3 Ge–Ge (2.51 Å) bonds per nm², besides 2.5 Al–Al (3.13 Å) contacts, for the two new faces together.", "The slab's two sides differ, so its energy and stress are their means, and any pair of numbers is in the order of the terminations.", "The slab is bare and stoichiometric. A learned potential (PET-OMat) chose its cut and starting positions, from which r²SCAN relaxed it, with its middle held. A reconstruction may have been missed, and no other thickness was tried."], "caution": "Some of these results are doubtful; see the notes after them.", "structure": {"cell": {"a": 4.308, "c": 18.486}, "sites": [["La", "1a", 0, 0, 0], ["La", "2c", 0, 0, 0.3844], ["Al", "2d", "1/3", "2/3", 0.1385], ["Al", "2d", "1/3", "2/3", 0.7585], ["Ge", "2d", "1/3", "2/3", 0.2776], ["Ge", "2d", "1/3", "2/3", 0.5087], ["Ge", "2d", "1/3", "2/3", 0.8964]], "relaxed_in": "r²SCAN", "starting_structure": "a guess, made by putting other elements into another crystal's structure, and relaxing or resizing it with learned potentials", "slab": {"atoms": 39, "thickness_A": 11.2, "surface_cell": {"a": 4.31, "b": 18.49, "gamma": 90.0}}}, "values": {"mean_surface_energy_J_per_m2": 0.93, "work_function_eV": [4.45, 3.67], "mean_tensile_surface_stress_averaged_over_directions_N_per_m": 1.2, "outer_atoms_move_out_from_slab_middle_A": [{"Al": -0.59, "Ge": 0.03}, {"Al": -0.58, "Ge": -0.01}]}, "ground_state": {"method": "r²SCAN", "program": "dft", "energy_above_hull_meV_per_atom": 3, "magnetic_order": "none"}, "notes_on_the_results": {"notes": ["Another cut of this face gives 0.94 J/m².", "Another cut of this face, which the learned potential puts about as low or lower, wasn't calculated to the end or failed a check."]}, "run_times": {"this_property": ["The learned potential PET-OMat, first guess at the structure, which DFT may not use (13 atoms): 9 s on 4 vCPUs (Intel Xeon).", "The learned potential PET-OMat, screening and relaxations of candidate slabs, 3 runs (at most 112 atoms): from 26 s (1 face) to 5.5 min (15 faces) on 16 vCPUs (AMD EPYC), summing to 7.5 min.", "r²SCAN relaxation in a fixed cell, 5 runs (cell with vacuum): from 8 s (13 atoms, 81 k-points, 4 steps) to 4.0 min (78 atoms, 10 k-points, 7 steps) on 16 vCPUs, summing to 9.0 min.", "r²SCAN single point, 8 runs: from 7 s (13 atoms, 676 k-points) to 4.2 min (26 atoms, 378 k-points) on 16 vCPUs, summing to 13 min.", "r²SCAN single point (13 atoms, 169 k-points, cell with vacuum): 38 s on 4 vCPUs (Intel Xeon).", "Together these used 7.9 vCPU-hours.", "These runs were for 5 cuts of its faces together."]}}